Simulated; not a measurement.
{"subject": "A step of wet etching: the Si–O bond of Si(OH)–O at a corner of the prism Si₆O₉, on the edge between its two triangles, whose other corners bear H, attacked in water by HF with H₃O⁺, with 3 further water molecules", "context": "The cluster is a free molecule that stands for one site of SiO₂, with no lattice to hold it. The etchant is met in acidified HF. Clusters and etchants are crossed systematically, so this needn't be a workable etch, and one step's rate isn't a film's etch rate.", "cluster_smiles": "O[Si:1]12O[SiH]3O[SiH]4O[SiH](O[SiH](O3)O1)O[SiH](O4)[O:2]2", "etchant_smiles": "[FH:3].[OH3+]", "numbered_atoms": "1 is the centre, 2 leaves it, and 3 or an atom like it attacks. Protons on N, O, S and halogens are free to move, so the names are of the starting forms.", "total_charge": 1, "method": {"search": "A learned potential (OrbMol-v2), with a correction for the solvent that we fitted to DFT, searched at random for the complexes, intermediates and saddles, with protons passing directly or by way of the other molecules. It kept only paths on which the named etchant breaks the named bond, though a water may bind the centre too, and which leave the cluster's other bonds whole. So an attack by another of the molecules, on another bond or on a capping group may be faster. Most of that search ran on a quicker network that we taught to copy the potential, which then refined the lowest. All structures are closed shells, so no path by way of radicals, or of the solid's own electrons and holes, was searched.", "structures_and_vibrations": "B3LYP-D4 in PySCF, in a C-PCM continuum of water with SMD's radii (but at least 2 Å for metals), then converged the lowest candidates, followed each saddle downhill to both its ends by relaxations in short steps, and gave the vibrations, by differences of its forces. Its basis is def2-SVP on H to F, and def2-TZVP on heavier atoms without the main groups' f functions, with diffuse functions on N, chalcogens and halogens. Every structure, vibration and energy here is from DFT or beyond. ", "energies": "Final energies are single points by PySCF, in the def2-TZVPD basis with density fitting, in SMD's continuum of water at 25 °C, with SMD18's radii for Br and I and at least 2 Å for each metal. Elements past Kr have def2's scalar-relativistic core potentials, and there is no other relativity, no spin–orbit coupling and no counterpoise correction. The second continuum is C-PCM, with 1.2 times the van der Waals radii (1.32 Å for H, and at least 2.4 Å for metals) and no surface tensions. The values in a vacuum are on the same structures. There most ions with two or more negative charges don't bind their last electrons, which only the basis holds in. CCSD(T) is a composite estimate of its basis limit in a vacuum, with ωB97M-V's solvation energy added: Hartree–Fock in quadruple zeta, MP2's correlation extrapolated from triple and quadruple zeta (both by PySCF), and Psi4's DLPNO-CCSD(T) less its local MP2 in triple zeta, with its normal cut-offs, but for a tight one on pairs and looser ones on triples. The bases are jun-cc-pV(n+d)Z for H, B to F and Al to Cl, cc-pwCVnZ for the d block, and aug-cc-pwCVnZ less its highest diffuse shell for the heavier p block, with core potentials from Cu on. The d block's outer cores and the heavier p block's d shells are correlated, and other cores are frozen. On 14 small reactions of ours, the local approximation was 0.014 eV (0.6% of their mean size) from canonical CCSD(T) on average, and at most 0.04 eV (3%), and bound every complex a little too weakly.", "charges_and_bond_orders": "Charges, Wiberg's bond orders (both in intrinsic atomic orbitals) and frontier levels are ωB97M-V's in SMD. Atoms are numbered by their lines in that point's own structure, and angles are in degrees.", "free_energies": "A free energy adds to each method's energy the zero-point and thermal terms of a rigid rotor and harmonic oscillator, with Grimme's free-rotor entropy for soft modes, at 1 mol/L. Each state is the lowest arrangement that was found for it, with no symmetry number or entropy of conformers, so values are for one bond. Changes of conformer and of hydrogen bonds, the moves of protons away from an intermediate's centre or within the reactants' and products' complexes, and a metal's uptake of water are all taken to be fast.", "barriers_and_rates": "The barrier is the largest rise in free energy along the path, from the separate reactants, their complex, or any intermediate that is reached before that rise's top. B3LYP-D4, with estimated thermal terms, judges which minima off the path are so reached. But where such a minimum seemed deep enough to raise the barrier, and its way in lay within about 30 kJ/mol of that top, ωB97M-V at 25 °C settles it for all methods. Every method's barrier is along the path that is lowest by ωB97M-V, which needn't be its own lowest. Rates are Eyring's, with no tunnelling or recrossing. The continuum is that of pure water at 25 °C at every temperature, which is a rough stand-in for a hot or concentrated bath, and its own entropy is counted in the energy. Bringing molecules together costs a gas's entropy here, so a barrier from the separate reactants probably grows too fast with temperature, by roughly 15 kJ/mol in 100 K, and these rates give no reliable activation energy."}, "known_errors": "These calculations missed their check against measurements, in every method. On 31 measured rates of molecules in water, ωB97M-V's barriers are 13 kJ/mol (17%) off on average, which is over a hundredfold in rate. It orders 49 of 53 clearly different pairs of molecules' rates rightly, but its differences are about as far off as the measured ones are large. Against 19 etch rates of Si, Ge and their compounds, each taken as one site's barrier, it's 27 kJ/mol (30%) off, and orders only 16 of 21 clear pairs rightly, so it doesn't predict selectivities. Its 22 activation energies are 30 kJ/mol (51%) too low on average. No molecule tested an oxidation, fluoride's attack on Si, or any bond of Si or Ge but Si–O, and nothing tested HfO₂, ZrO₂, a low-k film or any III–V compound but AlN. For Si–O bonds, ωB97M-V's barriers are 13 kJ/mol (19%) too high on average for four methylsiloxanes with H₃O⁺ and OH⁻, but 30 (30%) too low against six etch rates of silica. In our own tests, three new searches in place of the one, with an earlier and less thorough way of following them up, moved 102 barriers by 4 kJ/mol (6%) on average, 13 of them by over 10, and by at most 26. Converging and vibrating the structures again in a triple-zeta basis on every atom moved 21 smaller cases' barriers by 1.2 kJ/mol (1.4%) on average, and by at most 4. The forces leave out the grid's response. Adding it, on a finer grid, moved 34 structures' free energies by 0.3 kJ/mol on average (0.4% of a typical barrier), and by at most 3.", "separate_reactants": {"about": "The zero of every level is the cluster alone at 1 mol/L, and the etchant together with its waters at 1 mol/L, each in the continuum. That leaves out the coming together of HF and H₃O⁺ from a dilute bath, whose free energy is +21 kJ/mol by ωB97M-V at 1 mol/L, from three waters round each.", "cluster": {"centre": "Si2", "centre's_charge": 1.96, "centre's_neighbours": [{"atoms": "Si2–O3", "group": "O(Si), which leaves", "length_ang": 1.629, "bond_order": 0.71, "charge": -1.01, "hydrogen_bonds_accepted": 0}, {"atoms": "Si2–O1", "group": "OH", "length_ang": 1.612, "bond_order": 0.81, "charge": -0.89, "hydrogen_bonds_accepted": 0, "angle_from_the_leaving_atom": 112}, {"atoms": "Si2–O15", "group": "O(Si)", "length_ang": 1.639, "bond_order": 0.7, "charge": -1.01, "hydrogen_bonds_accepted": 0, "angle_from_the_leaving_atom": 108}, {"atoms": "Si2–O16", "group": "O(Si)", "length_ang": 1.635, "bond_order": 0.71, "charge": -1.01, "hydrogen_bonds_accepted": 0, "angle_from_the_leaving_atom": 110}], "highest_filled_eV": -11.889, "lowest_empty_eV": 0.736}, "etchant_with_its_waters": {"molecules": "HF + H₃O⁺ + 3 H₂O", "highest_filled_eV": -12.274, "imaginary_modes_counted_as_real_per_cm": ["30i"]}}, "mechanism": "associative: the centre takes a new group, and the bond breaks afterwards", "lowest_path_found": [{"point": "the reactants' complex", "molecules": "Si₆H₆O₁₀ + HF + H₃O⁺ + 3 H₂O", "free_energy_at_25_C_kJ_per_mol": {"ωB97M-V": 31.3, "PBE0-D3(BJ)": 25.4, "r²SCAN-D4": 27.2, "LC-ωPBE-D3(BJ)": 30.3, "ωB97M-V in C-PCM": 39.3}, "energy_without_thermal_terms_by_ωB97M-V_kJ_per_mol": -36.9, "centre": "Si2", "centre's_charge": 1.94, "centre's_neighbours": [{"atoms": "Si2–O16", "group": "O(Si), which leaves", "length_ang": 1.632, "bond_order": 0.7, "charge": -1.0, "hydrogen_bonds_accepted": 0}, {"atoms": "Si2–O1", "group": "OH", "length_ang": 1.605, "bond_order": 0.83, "charge": -0.91, "hydrogen_bonds_accepted": 0, "angle_from_the_leaving_atom": 111}, {"atoms": "Si2–O3", "group": "O(Si)", "length_ang": 1.632, "bond_order": 0.72, "charge": -1.0, "hydrogen_bonds_accepted": 0, "angle_from_the_leaving_atom": 109}, {"atoms": "Si2–O12", "group": "O(Si)", "length_ang": 1.65, "bond_order": 0.68, "charge": -1.01, "hydrogen_bonds_accepted": 1, "angle_from_the_leaving_atom": 107}]}, {"point": "saddle 1", "what": "Between the two ends of its descents, Si2–F17 forms and H35 moves from F17 to O20.", "unstable_mode_per_cm": "234i", "that_mode_mostly_changes": ["F17–H35", "Si2–F17", "O20–H35"], "free_energy_at_25_C_kJ_per_mol": {"ωB97M-V": 61.4, "PBE0-D3(BJ)": 64.5, "r²SCAN-D4": 59.9, "LC-ωPBE-D3(BJ)": 64.1, "ωB97M-V in C-PCM": 71.6}, "energy_without_thermal_terms_by_ωB97M-V_kJ_per_mol": -10.9, "centre": "Si2", "centre's_charge": 1.9, "centre's_neighbours": [{"atoms": "Si2–O16", "group": "O(Si), which leaves", "length_ang": 1.638, "bond_order": 0.69, "charge": -1.0, "hydrogen_bonds_accepted": 0}, {"atoms": "Si2–O1", "group": "OH", "length_ang": 1.649, "bond_order": 0.74, "charge": -0.85, "hydrogen_bonds_accepted": 1, "angle_from_the_leaving_atom": 116}, {"atoms": "Si2–O3", "group": "O(Si)", "length_ang": 1.698, "bond_order": 0.61, "charge": -1.01, "hydrogen_bonds_accepted": 1, "angle_from_the_leaving_atom": 99}, {"atoms": "Si2–O12", "group": "O(Si)", "length_ang": 1.637, "bond_order": 0.72, "charge": -1.0, "hydrogen_bonds_accepted": 0, "angle_from_the_leaving_atom": 116}, {"atoms": "Si2–F17", "group": "F", "length_ang": 2.167, "bond_order": 0.22, "charge": -0.58, "hydrogen_bonds_accepted": 1, "angle_from_the_leaving_atom": 82}], "other_changing_bonds": [{"atoms": "F17–H35", "length_ang": 1.189, "bond_order": 0.36}, {"atoms": "O20–H35", "length_ang": 1.162, "bond_order": 0.46}]}, {"point": "intermediate 1", "what": "an adduct", "molecules": "Si₆H₆O₁₀F⁻ + 2 H₃O⁺ + 2 H₂O", "free_energy_at_25_C_kJ_per_mol": {"ωB97M-V": 52.3, "PBE0-D3(BJ)": 53.9, "r²SCAN-D4": 48.2, "LC-ωPBE-D3(BJ)": 52.5, "ωB97M-V in C-PCM": 64.9}, "energy_without_thermal_terms_by_ωB97M-V_kJ_per_mol": -22.9, "centre": "Si2", "centre's_charge": 1.91, "centre's_neighbours": [{"atoms": "Si2–O16", "group": "O(Si), which leaves", "length_ang": 1.668, "bond_order": 0.65, "charge": -1.0, "hydrogen_bonds_accepted": 0}, {"atoms": "Si2–O1", "group": "OH", "length_ang": 1.685, "bond_order": 0.68, "charge": -0.83, "hydrogen_bonds_accepted": 1, "angle_from_the_leaving_atom": 121}, {"atoms": "Si2–O3", "group": "O(Si)", "length_ang": 1.665, "bond_order": 0.67, "charge": -1.01, "hydrogen_bonds_accepted": 0, "angle_from_the_leaving_atom": 116}, {"atoms": "Si2–O12", "group": "O(Si)", "length_ang": 1.753, "bond_order": 0.54, "charge": -1.01, "hydrogen_bonds_accepted": 1, "angle_from_the_leaving_atom": 93}, {"atoms": "Si2–F17", "group": "F", "length_ang": 1.773, "bond_order": 0.44, "charge": -0.59, "hydrogen_bonds_accepted": 1, "angle_from_the_leaving_atom": 89}]}, {"point": "saddle 2", "what": "Between the two ends of its descents, Si2–O16 breaks and H33 moves from O21 to O16.", "unstable_mode_per_cm": "446i", "that_mode_mostly_changes": ["O21–H33", "O16–H33"], "free_energy_at_25_C_kJ_per_mol": {"ωB97M-V": 69.2, "PBE0-D3(BJ)": 71.4, "r²SCAN-D4": 67.2, "LC-ωPBE-D3(BJ)": 70.9, "ωB97M-V in C-PCM": 75.4}, "energy_without_thermal_terms_by_ωB97M-V_kJ_per_mol": 2.1, "centre": "Si2", "centre's_charge": 1.92, "centre's_neighbours": [{"atoms": "Si2–O16", "group": "OH(Si), which leaves", "length_ang": 1.929, "bond_order": 0.38, "charge": -0.9, "hydrogen_bonds_accepted": 0}, {"atoms": "Si2–O1", "group": "OH", "length_ang": 1.646, "bond_order": 0.78, "charge": -0.89, "hydrogen_bonds_accepted": 0, "angle_from_the_leaving_atom": 83}, {"atoms": "Si2–O3", "group": "O(Si)", "length_ang": 1.661, "bond_order": 0.66, "charge": -1.01, "hydrogen_bonds_accepted": 0, "angle_from_the_leaving_atom": 89}, {"atoms": "Si2–O12", "group": "O(Si)", "length_ang": 1.68, "bond_order": 0.62, "charge": -1.0, "hydrogen_bonds_accepted": 1, "angle_from_the_leaving_atom": 89}, {"atoms": "Si2–F17", "group": "F", "length_ang": 1.698, "bond_order": 0.52, "charge": -0.63, "hydrogen_bonds_accepted": 0, "angle_from_the_leaving_atom": 176}], "other_changing_bonds": [{"atoms": "O16–H33", "length_ang": 1.167, "bond_order": 0.45}, {"atoms": "O21–H33", "length_ang": 1.261, "bond_order": 0.37}]}, {"point": "the products' complex", "molecules": "Si₆H₇O₁₀F + H₃O⁺ + 3 H₂O", "free_energy_at_25_C_kJ_per_mol": {"ωB97M-V": 19.6, "PBE0-D3(BJ)": 16.0, "r²SCAN-D4": 16.6, "LC-ωPBE-D3(BJ)": 26.1, "ωB97M-V in C-PCM": 25.0}, "energy_without_thermal_terms_by_ωB97M-V_kJ_per_mol": -55.1, "centre": "Si2", "centre's_charge": 2.01, "centre's_neighbours": [{"atoms": "Si2–O16", "group": "OH(Si), which leaves", "length_ang": 3.664, "bond_order": 0, "charge": -0.89, "hydrogen_bonds_accepted": 1}, {"atoms": "Si2–O1", "group": "OH", "length_ang": 1.601, "bond_order": 0.83, "charge": -0.91, "hydrogen_bonds_accepted": 0}, {"atoms": "Si2–O3", "group": "O(Si)", "length_ang": 1.648, "bond_order": 0.68, "charge": -1.0, "hydrogen_bonds_accepted": 1}, {"atoms": "Si2–O12", "group": "O(Si)", "length_ang": 1.627, "bond_order": 0.73, "charge": -1.01, "hydrogen_bonds_accepted": 0}, {"atoms": "Si2–F17", "group": "F", "length_ang": 1.594, "bond_order": 0.65, "charge": -0.57, "hydrogen_bonds_accepted": 0}]}], "barrier": {"at_25_C_kJ_per_mol": {"ωB97M-V": 69.2, "PBE0-D3(BJ)": 71.4, "r²SCAN-D4": 67.2, "LC-ωPBE-D3(BJ)": 70.9, "ωB97M-V in C-PCM": 75.4}, "range_over_the_methods_kJ_per_mol": 8.2, "that_range_as_percent_of_ωB97M-V's_barrier": 12, "by_ωB97M-V_it_runs": "from the separate reactants to saddle 2", "its_parts_by_ωB97M-V_kJ_per_mol": {"energy_in_a_vacuum": 8.6, "the_continuum": -6.5, "zero_point_energy": 9.0, "thermal_enthalpy": -0.5, "minus_T_times_entropy": 58.7}, "the_same_rise_by_the_structures'_B3LYP-D4_kJ_per_mol": 68.0}, "rates": [{"celsius": 25, "barrier_by_ωB97M-V_kJ_per_mol": 69.2, "log10_of_the_rate_per_second_with_1_mol_per_L_of_etchant_with_its_parts_together": {"ωB97M-V": 0.7, "PBE0-D3(BJ)": 0.3, "r²SCAN-D4": 1.0, "LC-ωPBE-D3(BJ)": 0.4, "ωB97M-V in C-PCM": -0.4}}, {"celsius": 80, "barrier_by_ωB97M-V_kJ_per_mol": 80.5, "log10_of_the_rate_per_second_with_1_mol_per_L_of_etchant_with_its_parts_together": {"ωB97M-V": 1.0, "PBE0-D3(BJ)": 0.7, "r²SCAN-D4": 1.3, "LC-ωPBE-D3(BJ)": 0.7, "ωB97M-V in C-PCM": 0.1}}], "another_path": {"mechanism": "associative: the centre takes a new group, and the bond breaks afterwards", "points": ["the reactants' complex", "saddle 1", "intermediate 1", {"point": "saddle 3", "what": "Between the two ends of its descents, H33 moves from O21 to O16.", "unstable_mode_per_cm": "345i", "that_mode_mostly_changes": ["O21–H33", "O16–H33"], "free_energy_at_25_C_kJ_per_mol": {"ωB97M-V": 70.0, "PBE0-D3(BJ)": 75.1, "r²SCAN-D4": 68.8, "LC-ωPBE-D3(BJ)": 73.8, "ωB97M-V in C-PCM": 77.2}, "energy_without_thermal_terms_by_ωB97M-V_kJ_per_mol": 0.3, "centre": "Si2", "centre's_charge": 1.91, "centre's_neighbours": [{"atoms": "Si2–O16", "group": "OH(Si), which leaves", "length_ang": 1.897, "bond_order": 0.4, "charge": -0.89, "hydrogen_bonds_accepted": 0}, {"atoms": "Si2–O1", "group": "OH", "length_ang": 1.643, "bond_order": 0.78, "charge": -0.88, "hydrogen_bonds_accepted": 0, "angle_from_the_leaving_atom": 84}, {"atoms": "Si2–O3", "group": "O(Si)", "length_ang": 1.651, "bond_order": 0.68, "charge": -1.01, "hydrogen_bonds_accepted": 0, "angle_from_the_leaving_atom": 91}, {"atoms": "Si2–O12", "group": "O(Si)", "length_ang": 1.688, "bond_order": 0.62, "charge": -1.0, "hydrogen_bonds_accepted": 1, "angle_from_the_leaving_atom": 89}, {"atoms": "Si2–F17", "group": "F", "length_ang": 1.727, "bond_order": 0.49, "charge": -0.61, "hydrogen_bonds_accepted": 1, "angle_from_the_leaving_atom": 175}], "other_changing_bonds": [{"atoms": "O16–H33", "length_ang": 1.15, "bond_order": 0.47}, {"atoms": "O21–H33", "length_ang": 1.284, "bond_order": 0.35}]}, {"point": "intermediate 2", "what": "an adduct", "molecules": "Si₆H₇O₁₀F + H₃O⁺ + 3 H₂O", "free_energy_at_25_C_kJ_per_mol": {"ωB97M-V": 59.8, "PBE0-D3(BJ)": 66.5, "r²SCAN-D4": 62.8, "LC-ωPBE-D3(BJ)": 64.8, "ωB97M-V in C-PCM": 64.7}, "energy_without_thermal_terms_by_ωB97M-V_kJ_per_mol": -14.0, "centre": "Si2", "centre's_charge": 1.93, "centre's_neighbours": [{"atoms": "Si2–O16", "group": "OH(Si), which leaves", "length_ang": 2.03, "bond_order": 0.32, "charge": -0.86, "hydrogen_bonds_accepted": 0}, {"atoms": "Si2–O1", "group": "OH", "length_ang": 1.655, "bond_order": 0.74, "charge": -0.84, "hydrogen_bonds_accepted": 1, "angle_from_the_leaving_atom": 80}, {"atoms": "Si2–O3", "group": "O(Si)", "length_ang": 1.651, "bond_order": 0.69, "charge": -1.01, "hydrogen_bonds_accepted": 0, "angle_from_the_leaving_atom": 87}, {"atoms": "Si2–O12", "group": "O(Si)", "length_ang": 1.66, "bond_order": 0.66, "charge": -1.01, "hydrogen_bonds_accepted": 1, "angle_from_the_leaving_atom": 88}, {"atoms": "Si2–F17", "group": "F", "length_ang": 1.672, "bond_order": 0.55, "charge": -0.62, "hydrogen_bonds_accepted": 0, "angle_from_the_leaving_atom": 174}]}, {"point": "saddle 4", "what": "Between the two ends of its descents, Si2–O16 breaks.", "unstable_mode_per_cm": "33i", "that_mode_mostly_changes": ["Si2–O16"], "free_energy_at_25_C_kJ_per_mol": {"ωB97M-V": 61.3, "PBE0-D3(BJ)": 68.5, "r²SCAN-D4": 64.9, "LC-ωPBE-D3(BJ)": 67.1, "ωB97M-V in C-PCM": 65.8}, "energy_without_thermal_terms_by_ωB97M-V_kJ_per_mol": -14.2, "centre": "Si2", "centre's_charge": 1.94, "centre's_neighbours": [{"atoms": "Si2–O16", "group": "OH(Si), which leaves", "length_ang": 2.092, "bond_order": 0.28, "charge": -0.86, "hydrogen_bonds_accepted": 0}, {"atoms": "Si2–O1", "group": "OH", "length_ang": 1.651, "bond_order": 0.74, "charge": -0.84, "hydrogen_bonds_accepted": 1, "angle_from_the_leaving_atom": 79}, {"atoms": "Si2–O3", "group": "O(Si)", "length_ang": 1.647, "bond_order": 0.69, "charge": -1.01, "hydrogen_bonds_accepted": 0, "angle_from_the_leaving_atom": 86}, {"atoms": "Si2–O12", "group": "O(Si)", "length_ang": 1.656, "bond_order": 0.66, "charge": -1.0, "hydrogen_bonds_accepted": 1, "angle_from_the_leaving_atom": 87}, {"atoms": "Si2–F17", "group": "F", "length_ang": 1.664, "bond_order": 0.56, "charge": -0.61, "hydrogen_bonds_accepted": 0, "angle_from_the_leaving_atom": 174}]}, "the products' complex"], "barrier_at_25_C_kJ_per_mol": {"ωB97M-V": 70.0, "PBE0-D3(BJ)": 75.1, "r²SCAN-D4": 68.8, "LC-ωPBE-D3(BJ)": 73.8, "ωB97M-V in C-PCM": 77.2}}, "a_third_path": {"mechanism": "associative: the centre takes a new group, and the bond breaks afterwards", "points": ["the reactants' complex", {"point": "saddle 5", "what": "Between the two ends of its descents, Si2–F17 forms, H33 moves from O19 to O1 and H35 moves from F17 to O20.", "unstable_mode_per_cm": "234i", "that_mode_mostly_changes": ["O20–H35", "Si2–F17", "F17–H35"], "free_energy_at_25_C_kJ_per_mol": {"ωB97M-V": 63.4, "PBE0-D3(BJ)": 68.5, "r²SCAN-D4": 62.1, "LC-ωPBE-D3(BJ)": 67.1, "ωB97M-V in C-PCM": 70.7}, "energy_without_thermal_terms_by_ωB97M-V_kJ_per_mol": 4.8, "centre": "Si2", "centre's_charge": 1.91, "centre's_neighbours": [{"atoms": "Si2–O16", "group": "O(Si), which leaves", "length_ang": 1.64, "bond_order": 0.69, "charge": -1.0, "hydrogen_bonds_accepted": 0}, {"atoms": "Si2–O1", "group": "OH", "length_ang": 1.643, "bond_order": 0.73, "charge": -0.83, "hydrogen_bonds_accepted": 1, "angle_from_the_leaving_atom": 118}, {"atoms": "Si2–O3", "group": "O(Si)", "length_ang": 1.648, "bond_order": 0.69, "charge": -1.0, "hydrogen_bonds_accepted": 0, "angle_from_the_leaving_atom": 115}, {"atoms": "Si2–O12", "group": "O(Si)", "length_ang": 1.688, "bond_order": 0.63, "charge": -1.02, "hydrogen_bonds_accepted": 0, "angle_from_the_leaving_atom": 100}, {"atoms": "Si2–F17", "group": "F", "length_ang": 2.144, "bond_order": 0.22, "charge": -0.55, "hydrogen_bonds_accepted": 1, "angle_from_the_leaving_atom": 81}], "other_changing_bonds": [{"atoms": "O1–H33", "length_ang": 1.427, "bond_order": 0.23}, {"atoms": "F17–H35", "length_ang": 1.142, "bond_order": 0.4}, {"atoms": "O19–H33", "length_ang": 1.06, "bond_order": 0.59}, {"atoms": "O20–H35", "length_ang": 1.205, "bond_order": 0.42}], "other_imaginary_modes_counted_as_real_per_cm": ["66i"]}, {"point": "intermediate 3", "what": "an adduct", "molecules": "Si₆H₇O₁₀F + H₃O⁺ + 3 H₂O", "free_energy_at_25_C_kJ_per_mol": {"ωB97M-V": 32.9, "PBE0-D3(BJ)": 39.3, "r²SCAN-D4": 38.1, "LC-ωPBE-D3(BJ)": 38.8, "ωB97M-V in C-PCM": 37.0}, "energy_without_thermal_terms_by_ωB97M-V_kJ_per_mol": -46.2, "centre": "Si2", "centre's_charge": 1.94, "centre's_neighbours": [{"atoms": "Si2–O16", "group": "O(Si), which leaves", "length_ang": 1.652, "bond_order": 0.67, "charge": -1.01, "hydrogen_bonds_accepted": 0}, {"atoms": "Si2–O1", "group": "OH₂", "length_ang": 1.978, "bond_order": 0.36, "charge": -0.69, "hydrogen_bonds_accepted": 0, "angle_from_the_leaving_atom": 85}, {"atoms": "Si2–O3", "group": "O(Si)", "length_ang": 1.655, "bond_order": 0.68, "charge": -1.01, "hydrogen_bonds_accepted": 0, "angle_from_the_leaving_atom": 118}, {"atoms": "Si2–O12", "group": "O(Si)", "length_ang": 1.707, "bond_order": 0.61, "charge": -1.02, "hydrogen_bonds_accepted": 0, "angle_from_the_leaving_atom": 97}, {"atoms": "Si2–F17", "group": "F", "length_ang": 1.617, "bond_order": 0.62, "charge": -0.58, "hydrogen_bonds_accepted": 0, "angle_from_the_leaving_atom": 120}]}, {"point": "saddle 6", "what": "Between the two ends of its descents, H33 moves from O21 to O16 and H36 moves from O1 to O21.", "unstable_mode_per_cm": "449i", "that_mode_mostly_changes": ["O16–H33", "O21–H33"], "free_energy_at_25_C_kJ_per_mol": {"ωB97M-V": 73.2, "PBE0-D3(BJ)": 78.6, "r²SCAN-D4": 70.3, "LC-ωPBE-D3(BJ)": 75.0, "ωB97M-V in C-PCM": 81.1}, "energy_without_thermal_terms_by_ωB97M-V_kJ_per_mol": 9.4, "centre": "Si2", "centre's_charge": 1.9, "centre's_neighbours": [{"atoms": "Si2–O16", "group": "O(Si), which leaves", "length_ang": 1.861, "bond_order": 0.44, "charge": -0.91, "hydrogen_bonds_accepted": 1}, {"atoms": "Si2–O1", "group": "OH", "length_ang": 1.65, "bond_order": 0.77, "charge": -0.88, "hydrogen_bonds_accepted": 0, "angle_from_the_leaving_atom": 86}, {"atoms": "Si2–O3", "group": "O(Si)", "length_ang": 1.658, "bond_order": 0.67, "charge": -1.01, "hydrogen_bonds_accepted": 0, "angle_from_the_leaving_atom": 92}, {"atoms": "Si2–O12", "group": "O(Si)", "length_ang": 1.679, "bond_order": 0.63, "charge": -1.0, "hydrogen_bonds_accepted": 1, "angle_from_the_leaving_atom": 90}, {"atoms": "Si2–F17", "group": "F", "length_ang": 1.742, "bond_order": 0.47, "charge": -0.6, "hydrogen_bonds_accepted": 1, "angle_from_the_leaving_atom": 176}], "other_changing_bonds": [{"atoms": "O16–H33", "length_ang": 1.237, "bond_order": 0.38}, {"atoms": "O21–H33", "length_ang": 1.185, "bond_order": 0.44}]}, "intermediate 2", "saddle 4", "the products' complex"], "barrier_at_25_C_kJ_per_mol": {"ωB97M-V": 73.2, "PBE0-D3(BJ)": 78.6, "r²SCAN-D4": 70.3, "LC-ωPBE-D3(BJ)": 75.0, "ωB97M-V in C-PCM": 81.1}}, "net_reaction": {"about": "That bond's reaction with the neutral reagent, between separate molecules in the continuum with no explicit water, each at 1 mol/L but for water, which is pure. Against eight measured equilibria, ωB97M-V's net reactions are 28 kJ/mol (109%) too favourable for the four in which HF replaces a borate's OH, and 6 (47%) off on average for the rest. Against the NBS tables (Wagman et al., J. Phys. Chem. Ref. Data 11, Suppl. 2, 1982), ωB97M-V in SMD hydrates a lone HF 14 kJ/mol (43%) too weakly, and a water 4 kJ/mol (16%) too strongly, which by itself makes the side with HF too high.", "smiles": "F + O[Si]12O[SiH]3O[SiH]4O[SiH](O3)O[SiH](O[SiH](O4)O1)O2 >> O[SiH]1O[SiH]2O[SiH](O1)O[SiH]1O[SiH](O2)O[Si](O)(F)O1", "free_energy_at_25_C_kJ_per_mol": {"ωB97M-V": -13.9, "PBE0-D3(BJ)": -16.5, "r²SCAN-D4": -22.1, "LC-ωPBE-D3(BJ)": -8.9, "CCSD(T)": -15.7, "ωB97M-V in C-PCM": -11.0}, "energy_without_thermal_terms_by_ωB97M-V_kJ_per_mol": -51.8}, "starts_in_the_search": 10653, "series": ["SiOH with three bridges to a siloxane cage, in which what changes is the cage", "Si(OH)–O at a corner of the prism Si₆O₉, on the edge between its two triangles, whose other corners bear H with each etchant"], "structures_ang": {"the separate cluster": ["O -0.944 -2.600 2.457", "Si -0.558 -1.480 1.365", "O 0.094 -2.146 0.029", "Si 0.745 -1.640 -1.383", "O -0.365 -0.723 -2.177", "Si -0.638 0.900 -2.189", "O 0.791 1.589 -1.754", "Si 2.067 1.010 -0.892", "O 1.995 -0.626 -1.045", "O 1.855 1.397 0.682", "Si 0.745 1.166 1.860", "O -0.700 1.759 1.345", "Si -1.958 1.045 0.561", "O -1.756 1.251 -1.049", "O -1.833 -0.558 0.904", "O 0.513 -0.452 2.049", "H -1.411 -3.411 2.204", "H 1.170 -2.788 -2.175", "H -1.091 1.366 -3.493", "H 3.335 1.547 -1.371", "H 1.186 1.798 3.096", "H -3.242 1.594 0.977"], "the reactants' complex": ["O -1.170 1.481 -2.501", "Si -1.171 0.209 -1.522", "O -1.968 -1.039 -2.208", "Si -2.879 -2.242 -1.551", "O -1.902 -3.503 -1.194", "Si -0.585 -3.851 -0.294", "O -0.882 -3.424 1.267", "Si -0.633 -2.034 2.099", "O -1.977 -1.111 2.008", "Si -2.910 -0.435 0.847", "O -3.464 -1.622 -0.144", "O -1.945 0.513 -0.096", "O 0.579 -1.235 1.294", "Si 1.119 -1.383 -0.271", "O 0.651 -2.872 -0.767", "O 0.351 -0.254 -1.158", "F 0.448 3.321 -1.480", "O 2.575 2.335 -1.641", "O -0.452 2.803 1.028", "O 1.239 1.365 2.144", "O 3.460 1.632 0.799", "H -0.600 2.247 -2.243", "H -3.945 -2.668 -2.448", "H -0.243 -5.262 -0.420", "H -0.276 -2.276 3.490", "H -3.993 0.326 1.455", "H 2.562 -1.200 -0.349", "H 1.484 2.868 -1.552", "H 3.216 2.950 -2.036", "H 2.127 1.494 1.670", "H 2.928 2.091 -0.740", "H -1.175 2.195 0.780", "H -0.089 3.118 0.167", "H 0.975 0.429 1.976", "H 0.515 1.992 1.659", "H 3.931 0.781 0.757", "H 4.097 2.263 1.176"], "saddle 1": ["O -0.157 2.503 -0.639", "Si -0.129 0.887 -0.965", "O -1.696 0.556 -0.404", "Si -2.929 -0.397 -0.895", "O -2.941 -1.736 0.052", "Si -1.847 -2.864 0.504", "O -1.277 -3.610 -0.848", "Si 0.030 -3.293 -1.796", "O -0.429 -2.293 -3.005", "Si -1.144 -0.838 -3.225", "O -2.590 -0.842 -2.442", "O -0.237 0.312 -2.495", "O 1.097 -2.502 -0.827", "Si 0.872 -1.588 0.525", "O -0.548 -2.111 1.175", "O 0.732 -0.035 0.078", "F 1.851 1.436 -1.654", "O 2.351 1.815 2.420", "O -0.020 2.842 2.039", "O 3.483 1.364 0.037", "O -1.719 1.010 2.428", "H 0.608 2.993 -0.981", "H -4.227 0.265 -0.806", "H -2.461 -3.812 1.426", "H 0.604 -4.513 -2.352", "H -1.301 -0.574 -4.650", "H 1.972 -1.741 1.470", "H 2.265 0.958 2.873", "H 2.920 2.353 2.998", "H -0.708 2.109 2.321", "H 3.070 1.555 0.930", "H 0.907 2.474 2.237", "H -0.090 2.877 1.041", "H 4.156 2.048 -0.120", "H 2.677 1.409 -0.800", "H -1.344 0.230 2.869", "H -1.803 0.753 1.485"], "intermediate 1": ["O 0.808 -2.780 0.467", "Si 0.589 -1.110 0.495", "O -0.032 -0.292 1.806", "Si -1.364 0.557 2.187", "O -1.168 2.112 1.694", "Si -0.882 2.949 0.325", "O -2.055 2.624 -0.774", "Si -2.163 1.467 -1.942", "O -2.897 0.154 -1.307", "Si -2.506 -0.895 -0.099", "O -2.612 -0.099 1.340", "O -0.960 -1.329 -0.296", "O -0.608 1.090 -2.321", "Si 0.805 1.219 -1.491", "O 0.525 2.390 -0.342", "O 1.185 -0.155 -0.735", "F 2.175 -1.032 1.284", "O -0.698 -2.465 -2.821", "O -0.039 -4.353 -1.320", "O 2.886 0.917 2.729", "O 2.687 2.967 1.361", "H 1.649 -3.086 0.840", "H -1.632 0.542 3.622", "H -0.793 4.374 0.620", "H -2.903 1.947 -3.104", "H -3.448 -2.012 -0.141", "H 1.889 1.627 -2.379", "H -0.749 -1.847 -2.056", "H 0.025 -2.138 -3.381", "H -0.834 -4.844 -1.041", "H 2.287 0.995 3.494", "H -0.324 -3.651 -2.051", "H 0.278 -3.765 -0.525", "H 2.800 1.809 2.133", "H 2.578 0.129 2.175", "H 3.506 3.161 0.877", "H 1.995 2.820 0.679"], "saddle 2": ["O -0.782 -2.456 -1.664", "Si -1.154 -0.855 -1.580", "O -0.771 0.312 -2.698", "Si -1.461 1.779 -2.903", "O -0.266 2.902 -2.839", "Si 0.983 3.135 -1.814", "O 0.401 3.574 -0.339", "Si -0.006 2.703 0.990", "O -1.580 2.284 0.903", "Si -2.488 1.354 -0.096", "O -2.448 2.004 -1.603", "O -1.755 -0.115 -0.197", "O 0.894 1.311 0.903", "Si 1.587 0.546 -0.397", "O 1.713 1.681 -1.562", "O 0.629 -0.711 -0.856", "F -2.704 -1.107 -2.225", "O -1.507 -1.483 2.195", "O 2.425 -2.403 2.375", "O 0.676 -0.562 2.963", "O 1.608 -2.826 -0.177", "H -1.499 -3.007 -2.012", "H -2.196 1.927 -4.155", "H 1.905 4.130 -2.348", "H 0.261 3.428 2.225", "H -3.851 1.280 0.420", "H 2.888 0.002 -0.019", "H -1.469 -2.440 2.035", "H -1.639 -1.067 1.312", "H 1.394 -1.258 2.782", "H 3.348 -2.097 2.382", "H 2.399 -3.162 2.982", "H 1.074 -1.742 -0.541", "H -0.253 -0.986 2.662", "H 0.837 0.192 2.344", "H 1.896 -2.763 0.773", "H 0.912 -3.504 -0.222"], "the products' complex": ["O -2.977 -0.827 -0.325", "Si -2.098 -1.632 -1.394", "O -0.551 -1.867 -0.876", "Si 0.928 -1.675 -1.621", "O 1.738 -0.512 -0.824", "Si 1.930 1.103 -0.681", "O 1.515 1.812 -2.103", "Si 0.065 2.330 -2.680", "O -0.559 1.180 -3.653", "Si -0.730 -0.434 -3.795", "O 0.586 -1.173 -3.141", "O -1.992 -0.922 -2.854", "O -0.892 2.495 -1.354", "Si -0.652 2.324 0.260", "O 0.866 1.681 0.437", "O -1.766 1.271 0.817", "F -2.794 -3.053 -1.579", "O -0.242 -2.185 1.891", "O 2.152 -1.661 2.358", "O 1.443 0.856 3.136", "O -1.118 -0.038 3.033", "H -2.601 0.004 0.070", "H 1.684 -2.921 -1.605", "H 3.304 1.407 -0.298", "H 0.193 3.580 -3.421", "H -0.927 -0.803 -5.191", "H -0.714 3.614 0.949", "H -1.605 0.836 1.704", "H -0.698 -1.394 2.345", "H -0.404 -2.103 0.920", "H 0.798 -2.023 2.051", "H 2.674 -1.609 1.541", "H 2.054 -0.726 2.672", "H 1.900 1.417 3.782", "H 1.410 1.368 2.304", "H -1.680 -0.064 3.824", "H -0.243 0.343 3.302"], "saddle 3": ["O 0.751 -1.506 -1.742", "Si 0.089 -0.084 -1.252", "O 0.473 1.405 -1.852", "Si -0.402 2.787 -1.801", "O 0.533 3.931 -1.091", "Si 1.443 3.928 0.267", "O 0.451 3.823 1.575", "Si -0.086 2.529 2.439", "O -1.501 2.012 1.801", "Si -1.956 1.365 0.368", "O -1.683 2.468 -0.817", "O -0.963 0.085 0.057", "O 1.038 1.352 2.208", "Si 2.139 1.097 1.017", "O 2.336 2.544 0.278", "O 1.557 -0.030 -0.051", "F -1.245 -0.287 -2.330", "O 0.317 -3.898 0.815", "O -1.801 -2.399 0.735", "O -2.896 -2.407 -1.545", "O 2.437 -2.200 0.595", "H 0.240 -1.974 -2.419", "H -0.844 3.259 -3.109", "H 2.279 5.121 0.318", "H -0.261 2.856 3.848", "H -3.361 0.980 0.432", "H 3.394 0.585 1.558", "H 0.357 -4.447 1.616", "H 0.324 -4.528 0.073", "H -2.735 -3.192 -2.093", "H -0.995 -3.023 0.772", "H -1.443 -1.471 0.701", "H 1.965 -1.076 0.193", "H -2.408 -1.676 -1.980", "H -2.278 -2.516 -0.187", "H 1.692 -2.854 0.675", "H 3.044 -2.560 -0.074"], "intermediate 2": ["O -0.681 -2.051 -1.381", "Si -0.746 -0.412 -1.601", "O 0.316 0.531 -2.443", "Si 0.140 2.109 -2.855", "O 1.363 2.961 -2.180", "Si 1.990 3.136 -0.681", "O 0.844 3.777 0.311", "Si -0.284 3.075 1.278", "O -1.689 2.951 0.451", "Si -2.138 2.089 -0.864", "O -1.277 2.595 -2.167", "O -1.667 0.532 -0.593", "O 0.267 1.550 1.566", "Si 1.400 0.619 0.842", "O 2.299 1.637 -0.077", "O 0.652 -0.500 -0.131", "F -1.871 -0.516 -2.833", "O -2.144 -0.755 1.925", "O 1.061 -3.645 2.206", "O -1.181 -2.947 1.085", "O 2.111 -2.557 -0.109", "H -1.219 -2.557 -2.012", "H 0.131 2.329 -4.297", "H 3.187 3.965 -0.731", "H -0.489 3.827 2.510", "H -3.573 2.229 -1.082", "H 2.227 -0.102 1.804", "H -1.597 -0.326 2.603", "H -2.037 -0.199 1.125", "H -0.935 -2.701 0.144", "H 1.308 -3.161 3.011", "H 1.128 -4.587 2.434", "H 1.201 -1.392 -0.173", "H -1.560 -2.076 1.511", "H -0.329 -3.213 1.568", "H 1.844 -3.060 0.696", "H 1.949 -3.154 -0.856"], "saddle 4": ["O -0.710 -2.047 -1.399", "Si -0.795 -0.416 -1.636", "O 0.288 0.514 -2.458", "Si 0.147 2.103 -2.845", "O 1.383 2.921 -2.155", "Si 2.003 3.101 -0.653", "O 0.852 3.748 0.329", "Si -0.280 3.050 1.296", "O -1.685 2.935 0.466", "Si -2.139 2.097 -0.862", "O -1.263 2.603 -2.155", "O -1.693 0.527 -0.612", "O 0.261 1.522 1.582", "Si 1.395 0.587 0.863", "O 2.309 1.606 -0.041", "O 0.644 -0.514 -0.121", "F -1.916 -0.516 -2.861", "O -2.168 -0.767 1.906", "O 1.095 -3.552 2.216", "O -1.162 -2.943 1.081", "O 2.127 -2.581 -0.161", "H -1.238 -2.569 -2.026", "H 0.148 2.341 -4.284", "H 3.201 3.930 -0.701", "H -0.484 3.803 2.527", "H -3.570 2.259 -1.086", "H 2.213 -0.139 1.831", "H -1.629 -0.330 2.585", "H -2.064 -0.212 1.105", "H -0.930 -2.700 0.138", "H 1.348 -2.994 2.970", "H 1.167 -4.469 2.530", "H 1.191 -1.392 -0.197", "H -1.562 -2.077 1.499", "H -0.300 -3.178 1.564", "H 1.876 -3.065 0.658", "H 1.937 -3.190 -0.893"], "saddle 5": ["O 0.101 1.897 -0.079", "Si 0.091 0.286 -0.399", "O -0.008 -0.790 0.845", "Si -0.953 -2.081 1.181", "O -0.270 -3.415 0.517", "Si 0.201 -3.948 -0.953", "O -1.098 -3.939 -1.963", "Si -1.660 -2.785 -2.994", "O -2.737 -1.851 -2.198", "Si -2.716 -0.877 -0.875", "O -2.399 -1.814 0.447", "O -1.484 0.169 -0.996", "O -0.352 -1.873 -3.394", "Si 1.062 -1.583 -2.601", "O 1.266 -2.871 -1.593", "O 0.932 -0.235 -1.707", "F 2.073 0.503 0.389", "O 1.967 2.996 3.367", "O 1.801 3.468 0.828", "O 2.293 0.405 2.723", "O -2.036 3.364 -0.482", "H -0.749 2.406 -0.258", "H -1.106 -2.276 2.618", "H 0.782 -5.280 -0.835", "H -2.286 -3.376 -4.171", "H -4.015 -0.222 -0.752", "H 2.171 -1.455 -3.541", "H 2.720 3.416 3.818", "H 1.180 3.240 3.884", "H 1.480 4.371 0.648", "H 1.587 -0.150 3.096", "H 1.856 3.348 1.839", "H 1.100 2.777 0.437", "H 2.150 1.327 3.072", "H 2.167 0.442 1.525", "H -2.818 3.014 -0.025", "H -2.293 3.391 -1.418"], "intermediate 3": ["O 1.061 -1.896 -1.536", "Si 1.989 -0.481 -0.510", "O 0.855 -0.765 0.662", "Si 0.229 0.054 1.924", "O -1.044 0.943 1.364", "Si -1.248 2.162 0.285", "O -0.256 3.405 0.676", "Si 1.249 3.835 0.157", "O 2.355 3.173 1.155", "Si 2.707 1.641 1.641", "O 1.391 1.072 2.468", "O 2.889 0.684 0.353", "O 1.397 3.154 -1.333", "Si 0.689 1.840 -2.014", "O -0.744 1.636 -1.197", "O 1.566 0.499 -1.771", "F 3.249 -1.482 -0.661", "O -1.456 -0.975 -2.121", "O -2.212 -2.554 -0.215", "O -3.109 -1.114 1.700", "O 0.082 -3.754 0.212", "H 0.824 -2.670 -0.964", "H -0.249 -0.840 2.972", "H -2.651 2.557 0.264", "H 1.408 5.283 0.108", "H 3.883 1.689 2.506", "H 0.460 2.045 -3.439", "H -1.901 -1.039 -2.981", "H -1.976 -1.923 -0.977", "H -1.488 -0.033 -1.858", "H 0.192 -1.577 -1.886", "H -1.359 -3.030 0.045", "H -2.562 -1.986 0.571", "H -4.064 -0.959 1.621", "H -2.695 -0.232 1.648", "H 0.471 -3.654 1.097", "H 0.070 -4.709 0.035"], "saddle 6": ["O 0.727 -1.858 -1.518", "Si 0.176 -0.340 -1.175", "O 0.598 1.055 -1.965", "Si -0.215 2.472 -2.032", "O 0.753 3.635 -1.400", "Si 1.636 3.740 -0.028", "O 0.616 3.789 1.263", "Si 0.011 2.594 2.219", "O -1.428 2.106 1.612", "Si -1.851 1.327 0.234", "O -1.526 2.300 -1.049", "O -0.853 0.028 0.099", "O 1.075 1.346 2.092", "Si 2.206 0.959 0.968", "O 2.493 2.346 0.140", "O 1.647 -0.219 -0.041", "F -1.188 -0.589 -2.229", "O -0.607 -1.954 2.010", "O -1.606 -3.648 0.444", "O -2.976 -2.379 -1.247", "O 2.860 -2.311 0.078", "H 0.180 -2.356 -2.144", "H -0.616 2.857 -3.381", "H 2.500 4.913 -0.074", "H -0.152 3.038 3.598", "H -3.266 0.973 0.289", "H 3.424 0.451 1.595", "H -0.678 -1.127 1.484", "H -1.134 -1.804 2.811", "H -3.309 -2.959 -1.950", "H -2.184 -4.271 0.921", "H -1.213 -2.961 1.138", "H 2.298 -1.269 0.028", "H -2.397 -1.722 -1.695", "H -2.189 -3.134 -0.263", "H 2.401 -2.817 -0.623", "H 3.786 -2.211 -0.208"]}, "run_times": ["search by a learned potential (OrbMol-v2) plus a model of solvation (37 atoms): 964 s on 32 vCPUs (AMD EPYC).", "convergence of saddles, with the descents to their ends, by B3LYP-D4 in C-PCM water, in PySCF, 6 runs (37 atoms): 1,614 to 4,083 s each on 32 vCPUs (AMD EPYC).", "relaxation of the lowest candidates by B3LYP-D4 in C-PCM water, in PySCF, 6 runs (37 atoms): 71 to 1,532 s each on 32 vCPUs (AMD EPYC, Intel Xeon).", "vibrations by B3LYP-D4 in C-PCM water, in PySCF, 24 runs (22 to 37 atoms): 640 to 2,399 s each on 32 vCPUs (AMD EPYC, Intel Xeon).", "def2-TZVPD single points in PySCF, in four functionals in SMD water, and in ωB97M-V also in C-PCM and a vacuum, 12 runs (37 atoms): 1,022 to 1,770 s each on 16 vCPUs (AMD EPYC).", "search by a learned potential (OrbMol-v2) plus a model of solvation, 3 runs (15 to 24 atoms): 291 to 392 s each on 16 vCPUs (AMD EPYC, Intel Xeon).", "relaxation of the lowest candidates by B3LYP-D4 in C-PCM water, in PySCF, 2 runs (22 to 24 atoms): 322 to 444 s each on 16 vCPUs (AMD EPYC).", "relaxation of the lowest candidates by B3LYP-D4 in C-PCM water, in PySCF, 2 runs (2 to 15 atoms): 12 to 165 s each on 4 vCPUs (AMD EPYC, Intel Xeon).", "vibrations by B3LYP-D4 in C-PCM water, in PySCF, 2 runs (2 to 15 atoms): 7 to 311 s each on 4 vCPUs (AMD EPYC).", "search by a learned potential (OrbMol-v2) plus a model of solvation (2 atoms): 11 s on 4 vCPUs (AMD EPYC).", "def2-TZVPD single points in PySCF, in four functionals in SMD water, and in ωB97M-V also in C-PCM and a vacuum, 2 runs (22 to 24 atoms): 716 to 783 s each on 8 vCPUs (AMD EPYC).", "def2-TZVPD single points in PySCF, in four functionals in SMD water, and in ωB97M-V also in C-PCM and a vacuum, 2 runs (2 to 15 atoms): 11 to 170 s each on 4 vCPUs (AMD EPYC)."]}